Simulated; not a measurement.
{"formula": "BaSr12Ca6", "space_group": "R-3", "property": "surface energy and work function", "of": {"face": "(5 -3 -2 2)", "termination": "BaSr12Ca6, with BaSr12Ca6 at 2.98 Å beneath it as cut"}, "method": {"name": "r²SCAN on a slab", "program": "dft"}, "notes": ["The cut breaks 10.7 Sr–Ca (4.11 to 4.26 Å), 7.7 Sr–Sr (4.08 to 4.36 Å), 2.4 Ba–Sr (4.29 to 4.30 Å) and 1.8 Ca–Ca (4.19 to 4.20 Å) bonds per nm², for the two new faces together.", "The slab is bare and stoichiometric. A learned potential (PET-OMat) chose its cut and starting positions, from which r²SCAN relaxed it."], "caution": "Some of these results are doubtful; see the notes after them.", "values": {"surface_energy_J_per_m2": null, "work_function_eV": null}, "structure": {"cell": {"a": 18.34, "c": 10.312}, "sites": [["Ba", "3a", 0, 0, 0], ["Sr", "18f", 0.0159, 0.1431, 0.6611], ["Sr", "18f", 0.0649, 0.5617, 0.6719], ["Ca", "18f", 0.0356, 0.2821, 0.3256]], "relaxed_in": "r²SCAN", "starting_structure": "a calculated one from the Alexandria database", "slab": {"atoms": 76, "thickness_A": 11.9, "surface_cell": {"a": 17.35, "b": 21.04, "gamma": 112.8}}}, "ground_state": {"method": "r²SCAN", "program": "dft", "energy_above_hull_meV_per_atom": 31, "magnetic_order": "ferromagnetic", "kind_of_order_is_decided_in_this_method": false}, "notes_on_the_results": {"notes": ["The slab, or the cell that it's set against, may not have kept the crystal's state of spins and orbitals. So its figures are unreliable, and none is given as a value.", "The remaining notes are on the crystal's structure and ground state.", "The magnetic order is undecided, since a rougher run with opposed spins, which are slight within the atomic spheres, ended near or below parallel spins and wasn't followed up. DFT often gives a metal weak moments that the real one lacks, so this one's may not be real."], "on_the_method": {"known_error": "None applies, since it gives no value."}}, "run_times": {"this_property": ["The learned potential PET-OMat, first guess at the structure, which DFT may not use (19 atoms): 15 s on 4 vCPUs (Intel Xeon).", "The learned potential PET-OMat, screening and relaxations of candidate slabs, 4 runs: from 30 s (at most 96 atoms, 1 face) to 2.8 min (at most 96 atoms, 17 faces) on 16 vCPUs, summing to 6.6 min.", "r²SCAN relaxation in a fixed cell, 2 runs (57 atoms, spin-polarised, cell with vacuum, 4 steps): 3.2 min (4 k-points) and 24 min (8 k-points) on 16 vCPUs (AMD EPYC).", "r²SCAN relaxation in a fixed cell (76 atoms, 6 k-points, spin-polarised, cell with vacuum, 4 steps): 38 min on 32 vCPUs (Intel Xeon).", "r²SCAN single point, 9 runs (spin-polarised): from 4.1 min (57 atoms, 9 k-points, cell with vacuum) to 90 min (19 atoms, 285 k-points) on 16 vCPUs, summing to 5.2 h.", "Together these used 113 vCPU-hours.", "These runs were for 3 cuts of its faces together."]}}